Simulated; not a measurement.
{"formula": "Tl2TeF", "space_group": "C2/m", "property": "one free layer's structure and bands, and the energy to peel it off the crystal", "method": {"name": "r²SCAN+rVV10, with HSE06 for the gap that is marked so", "program": "dft", "known_error": "In our tests its exfoliation energies lay within the wide scatter of measurements for three crystals and 35% under the one measurement for a fourth, the gaps of 11 monolayers were on average a fifth narrower than tunnelling spectra give on a substrate (which itself narrows them), and the ionisation energies of three dichalcogenides were within 0.15 eV of the usual values on a substrate, so that with the narrow gaps their affinities came out 0.4 to 0.6 eV too large, while wide-gap BN's ionisation energy was 1.5 eV too small. Those tests were all without HSE06."}, "notes": ["Energies are for each Å² that the layer has in the crystal.", "Here k is in the reciprocal vectors of the layer's cell.", "The layer's other figures leave out spin–orbit coupling.", "The layer was relaxed with about 14 Å of vacuum between its images, keeping its symmetry, and wasn't tested for distortions or unstable vibrations. Its cell is converged to about 0.3% by its stress, with any steps made between relaxations in fixed cells.", "The space group and the ground state are the bulk crystal's, as are the sizes of the errors in the later notes, though their warnings about the method hold for the layer too.", "The remaining notes are on the crystal's structure and ground state.", "Without spin–orbit coupling, a narrow gap in r²SCAN+rVV10 of a compound of Sb, Te, Hg or Tl can be too wide as well as too narrow.", "With spin–orbit coupling a gap in r²SCAN+rVV10 is usually too narrow, so it needn't be nearer the real one than the gap without."], "caution": "Some of these results are doubtful; see the notes after them.", "structure": {"free_layer": {"layer_group_in_its_standard_setting": "c2/m11", "cell": {"a": 4.755, "b": 8.571, "gamma": 106.1}, "columns": ["element", "x", "y", "height_Å"], "atoms": [["Tl", 0.586, 0.172, -1.753], ["Tl", 0.281, 0.562, -1.57], ["Tl", 0.719, 0.438, 1.57], ["Tl", 0.414, 0.828, 1.753], ["Te", 0.92, 0.84, -0.427], ["Te", 0.08, 0.1599, 0.427], ["F", 0.7304, 0.4607, -0.876], ["F", 0.2696, 0.5393, 0.876]], "relaxed_in": "r²SCAN+rVV10"}, "bulk_crystal": {"cell": {"a": 16.373, "b": 4.95, "c": 5.705, "beta": 91.12}, "sites": [["Tl", "4i", 0.078, 0, 0.2137], ["Tl", "4i", 0.2283, 0, 0.7612], ["Te", "4i", 0.4208, 0, 0.4038], ["F", "4i", 0.2296, 0, 0.3319]], "relaxed_in": "r²SCAN+rVV10", "starting_structure": "a calculated one from the Alexandria database"}}, "values": {"exfoliation_energy_meV_per_Å2": 18.9, "exfoliation_energy_meV_per_atom": 96, "exfoliation_energy_from_a_better_stacking_meV_per_Å2": 19.9, "layer_band_gap_eV": 1.84, "layer_gap_is_direct": null, "layer_least_direct_gap_eV": 1.85, "layer_least_direct_gap_at": "a point near k = (0, 0.08)", "layer_band_gap_hse06_eV": 2.16, "layer_band_gap_with_spin_orbit_eV": 1.59, "layer_ionisation_energy_eV": 4.52, "layer_electron_affinity_eV": 2.68, "layer_magnetic_order": "none", "layer_thickness_between_outermost_nuclei_Å": 3.51, "layer_strain_when_freed_percent": {"least": -3.9, "greatest": 0.6}, "layer_spacing_in_the_crystal_Å": 5.7, "shortest_contact_between_layers_Å": 3.26}, "ground_state": {"method": "r²SCAN+rVV10", "program": "dft", "energy_above_hull_meV_per_atom": 59, "magnetic_order": "none"}, "notes_on_the_results": {"notes": ["By an estimate from runs of rigid layers, the crystal would gain 1.0 meV/Å² by sliding its layers to another stacking.", "The layer's gap comes out indirect, with its valence top at Γ and its conduction bottom at a point near k = (0, 0.12), but by under 0.1 eV, too little for the method to settle.", "In HSE06, by the DFT code, at the same positions and without spin–orbit coupling, the layer's gap is 2.16 eV, direct or nearly so. The crystal's gap in HSE06 is 1.46 eV.", "In the DFT code's r²SCAN+rVV10, the layer's gap is 1.59 eV with spin–orbit coupling and 1.84 eV without.", "The shortest contact between the crystal's layers is Tl–F, which may be partly a chemical bond, unlike those in the van der Waals crystals of our tests.", "The remaining notes are on the crystal's structure and ground state.", "The crystal's relaxation began in space group P-1 with 8 atoms in the primitive cell, and ended within 0.03 Å of the higher symmetry of space group C2/m."]}, "run_times": {"this_property": ["r²SCAN+rVV10 single point, 11 runs (8 atoms): from 6 s to 15 s (both of those: 75 k-points) on 4 vCPUs, summing to 2.1 min.", "r²SCAN+rVV10 relaxation in a fixed cell, 5 runs (8 atoms, 15 k-points, cell with vacuum): from 6 s (6 steps) to 13 s (5 steps) on 16 vCPUs, summing to 49 s.", "r²SCAN+rVV10 single point with band energies, 5 runs (8 atoms, 15 k-points, cell with vacuum): from 5 s (bands at 36 k-points) to 15 s (bands at 29 k-points) on 16 vCPUs, summing to 43 s.", "r²SCAN+rVV10 single point with band energies (8 atoms, 15 k-points, bands at 13 k-points, cell with vacuum): 17 s on 4 vCPUs (Intel Xeon).", "HSE06 single point with band energies (8 atoms, 15 k-points, bands at 6 k-points, cell with vacuum): 10 s on 32 vCPUs (AMD EPYC).", "HSE06 single point with band energies (8 atoms, 72 k-points, bands at 10 k-points): 38 s on 16 vCPUs (Intel Xeon).", "r²SCAN+rVV10+SOC single point with band energies, 2 runs (8 atoms, 15 k-points, cell with vacuum): 10 s (bands at 11 k-points) and 17 s (with a search for the band edges over many further k-points) on 16 vCPUs.", "Together these used 57 vCPU-minutes."]}}